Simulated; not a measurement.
{"formula": "CaBr2", "space_group": "Pnnm", "property": "relaxed structure and ground state", "method": {"name": "BEEF-vdW", "program": "VASP 6.6.1", "in_general": "The crystal is relaxed with density functional theory in VASP, a plane-wave PAW code, using BEEF-vdW, a nonlocal van der Waals functional that was trained on molecules, solids and surfaces, with spin. DFT starts from a learned potential's guess (PET-MAD or PET-OMat) where that lies near the starting structure, and from the starting structure too where the guess goes far. A few collinear magnetic orders are tried wherever a moment survives, and the relaxation keeps the starting symmetry unless such an order lowers it. All this is at 0 K, for perfectly ordered crystals, without zero-point energy, spin–orbit coupling or a Hubbard U. VASP gives the energies, forces and stresses, and our own optimiser moves the atoms and the cell, with the stress corrected for the finite cutoff."}, "structure": {"cell": {"a": 6.728, "b": 7.056, "c": 4.411}, "sites": [["Ca", "2a", 0, 0, 0], ["Br", "4g", 0.2699, 0.3336, 0]], "relaxed_in": "BEEF-vdW", "starting_structure": "a measured one from the Crystallography Open Database", "before_relaxation": {"space_group": "Pnnm", "cell": {"a": 6.584, "b": 6.871, "c": 4.342}, "sites": [["Ca", "2a", 0, 0, 0], ["Br", "4g", 0.275, 0.325, 0]]}}, "values": {"volume_Å3_per_atom": 34.91, "density_g_per_cm3": 3.17, "formation_energy_eV_per_atom": -2.123, "band_gap_eV": 4.68, "least_direct_gap_eV": 4.68, "magnetic_order": "none"}, "measured": ["Measured at an unlisted temperature: a = 6.584 Å, b = 6.871 Å and c = 4.342 Å (Brackett et al., Journal of Inorganic and Nuclear Chemistry 25, 1295, 1963; COD 4031227). The relaxed volume is 6.6% larger. In the measured cell, the relaxed fractional coordinates put every atom within 0.07 Å of its measured place."], "notes_on_the_results": {"notes": ["Relaxed CaBr₂: space group Pnnm, 6 atoms in the primitive cell, 34.91 Å³ per atom, 3.17 g/cm³", "Neighbours: Ca has 6 Br (4 at 2.94 and 2 at 2.97 Å) [CaBr₆ octahedron, angles 83 to 97°]. Br has 3 Ca (2 at 2.94 and 1 at 2.97 Å).", "Formation energy: −2.123 eV per atom, from fcc Ca (space group Fm-3m) and solid Br₂ (space group Cmce).", "Magnetism: no moments survive from a start with parallel spins.", "Band gap (BEEF-vdW): 4.68 eV, direct, at Γ."]}, "run_times": {"this_calculation": ["VASP, BEEF-vdW single point, 2 runs (6 atoms): 53 s (24 k-points, spin-polarised, light settings) and 53 s (90 k-points) on 16 vCPUs (AMD EPYC).", "The learned potential PET-OMat, finite-difference Hessian to precondition DFT's relaxation (6 atoms): 8 s on 4 vCPUs (AMD EPYC).", "VASP, BEEF-vdW relaxation (6 atoms, 24 k-points, 4 steps): 92 s on 16 vCPUs (AMD EPYC).", "VASP, BEEF-vdW single point with band energies (6 atoms, 48 k-points, bands at 100 k-points): 81 s on 16 vCPUs (AMD EPYC).", "Together these used 75 vCPU-minutes."]}}